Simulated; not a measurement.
{"material": "amorphous SiO₂/largely crystalline HfO₂ with an oxide layer of 75% Be and 25% Ca", "family": "dipole layers between amorphous silica and largely crystalline hafnia", "design": {"dopant": "Be", "codopant": "Ca", "share": 25}, "added_cations_1e14_per_cm2": {"Be": 5.44, "Ca": 1.81}, "method": "Learned potentials made this structure. NEP89 quenched the two films, and PET-MAD relaxed them, and then, with every mass set to 25 u, melted the middle of the stack at 5000 K, held it at 3200 K for 4.5 ps, cooled it to 1400 K in 9 ps and then to 100 K, and relaxed it. r²SCAN at 500 eV (PAW, Γ point, dipole correction) then relaxed it for up to 12 steps, towards 0.12 eV/Å. Atoms tagged 0 stayed where the potentials put them, and those tagged 2 moved as one body. The undoped stacks' and crystalline oxides' values were calculated beforehand in the DFT code, with the same PAW files. A threshold shift is the vacuum step of a blank, which is the same stack with a layer of HfO₂, less this stack's.", "check_against_measurements": "This method missed its check: for six elements, differences between mean shifts were 0.32 V off, where 0.25 was allowed and predicting no change gives 0.44. That supports a large change's direction, and not its size. The other quantities are unchecked. No measured shift was compared for Be. No measured shift was compared for Ca.", "limits": "There is no silicon channel, gate metal or fixed charge, and the layer was put at the interface by hand. The potentials have no explicit long-range electrostatics. PET-MAD's energies favour large dipoles more than r²SCAN's do, so it probably exaggerates differences between layers. The slab's free faces can set its gap. The melt's height is fixed by an assumed volume for each oxide, which the added thickness mostly repeats.", "note": "This is one small glass. Its step scatters from glass to glass by 0.6 to 1.2 V, depending on the layer, so only the mean of many is a prediction. A state's shares are as the DFT code divides it among the atoms, and another division would give other shares.", "zero_of_the_shifts": "The blank only adds HfO₂ to HfO₂, which should shift nothing, yet its vacuum step lies 0.26 ± 0.05 V from that of the stack with no layer, for an unknown cause. So the zero of these shifts is unsure by about that much, and those from the blank were mostly more negative than the measured ones. This layer's mean shift is negative from the blank and positive from the stack with no layer, so the calculation doesn't show which way it moves a threshold.", "threshold_shift_of_all_cells_V": {"mean": -0.222, "standard_error": 0.069, "cells": 128, "mean_from_the_stack_with_no_layer": 0.042}, "r2SCAN": {"vacuum_step_hafnia_less_silica_eV": -2.251, "slab_gap_eV": 2.627, "highest_filled_state_shares": {"O": 0.94, "Si": 0.02, "Hf": 0.0, "Be": 0.01, "Ca": 0.02}, "lowest_empty_state_shares": {"O": 0.43, "Si": 0.0, "Hf": 0.57, "Be": 0.0, "Ca": 0.0}, "threshold_shift_V": 1.367, "largest_force_left_eV_per_angstrom": 0.096, "dopants": {"Be": {"effective_coordination_number": 2.89, "oxygen_bond_angstrom": 1.538, "share_of_its_oxygens_on_Si": 0.41, "share_of_its_oxygens_on_Hf": 0.65}, "Ca": {"effective_coordination_number": 3.93, "oxygen_bond_angstrom": 2.307, "share_of_its_oxygens_on_Si": 0.78, "share_of_its_oxygens_on_Hf": 0.33}}, "Si_O_Si_bridges": 42, "oxygens_on_one_Si": 12, "O_O_bonds": 0}, "structure_from_the_learned_potentials": {"cell_angstrom": [10.5, 10.5, 28.0], "elements": "O Si O O O O Si O O O Si O O Si O O Si Si Si O O Si O O O Si Si O Si O O O Si O O Si Si O O Si O Si O Si O O O O Si Si O O Si O O Si O O Si O O O O O O O Si O O O Si O O O Hf O O O O O Hf O O Hf O O Hf O O O Hf O O O Hf O O O Hf O Hf O O O O O O O O O O O Hf O O Hf Hf Hf O O Hf O O Hf Hf Hf Hf Hf Hf Hf O O O Hf Hf Hf O O O O O O Hf O Be Ca O O Be O Be O O Ca O Be O Be Be O", "tags": "0100100010110011011101001011001101001001100010000001001000010111011011111122122211121122122121122121112221121222221121222221212221111111211112121111111111111111", "positions_angstrom": [[7.891, 5.193, 6.428], [9.326, 1.765, 10.383], [6.822, 0.282, 8.158], [1.609, 0.13, 8.108], [1.707, 1.422, 10.38], [0.536, 1.276, 5.986], [8.693, 3.921, 7.092], [8.406, 7.182, 8.129], [3.011, 9.72, 11.963], [0.491, 7.145, 8.021], [9.004, 4.575, 10.205], [7.791, 1.93, 9.941], [2.058, 3.404, 5.478], [9.74, 7.282, 9.068], [9.77, 6.043, 10.227], [7.267, 9.192, 9.976], [4.563, 2.6, 8.366], [1.809, 10.01, 13.088], [1.011, 6.058, 15.234], [7.549, 4.706, 10.845], [5.439, 8.671, 7.861], [8.617, 9.434, 10.853], [3.94, 5.146, 5.339], [1.858, 6.798, 5.748], [3.061, 5.25, 10.015], [4.308, 0.776, 6.038], [6.107, 5.402, 11.056], [0.585, 9.078, 12.696], [6.03, 9.64, 9.011], [7.02, 7.79, 5.955], [5.428, 8.896, 12.227], [2.559, 3.358, 11.952], [7.302, 1.797, 8.424], [9.744, 8.571, 10.045], [4.41, 7.724, 5.593], [0.564, 7.515, 6.425], [6.757, 9.236, 13.099], [9.622, 7.086, 5.797], [4.414, 2.258, 5.289], [3.582, 3.943, 10.861], [9.234, 0.39, 11.24], [1.221, 1.483, 8.91], [6.127, 2.892, 8.464], [3.434, 6.524, 6.075], [4.987, 4.346, 11.59], [3.928, 3.719, 7.412], [5.436, 10.142, 5.68], [4.317, 1.161, 7.629], [8.194, 6.815, 6.549], [3.628, 3.622, 5.823], [8.135, 2.38, 7.14], [0.662, 5.429, 13.806], [0.884, 2.815, 6.407], [3.536, 6.479, 7.685], [10.08, 1.458, 8.999], [1.424, 10.497, 6.486], [8.848, 4.271, 8.653], [2.868, 0.084, 5.75], [5.616, 8.594, 6.244], [9.742, 3.278, 10.942], [0.703, 9.109, 6.168], [6.789, 8.087, 14.314], [0.74, 4.927, 16.433], [4.838, 10.092, 9.996], [10.112, 3.799, 6.319], [3.918, 2.736, 9.819], [3.954, 6.43, 9.308], [1.507, 2.741, 7.923], [5.526, 6.011, 9.632], [6.385, 6.435, 12.232], [4.21, 9.093, 11.139], [3.759, 7.779, 10.236], [8.162, 8.788, 12.294], [6.624, 10.45, 19.086], [10.102, 0.568, 21.182], [8.354, 9.952, 20.895], [10.018, 5.661, 19.057], [6.602, 9.63, 22.706], [8.353, 7.228, 20.703], [8.35, 1.978, 20.695], [9.748, 7.12, 17.444], [5.629, 9.133, 16.837], [7.954, 3.273, 16.988], [4.851, 8.482, 22.284], [8.182, 8.419, 17.153], [5.254, 3.934, 16.897], [1.351, 8.484, 22.287], [1.351, 4.705, 20.897], [10.0, 8.552, 18.86], [4.851, 9.953, 20.892], [8.351, 3.229, 22.281], [6.531, 4.458, 19.205], [8.352, 4.703, 20.895], [2.888, 0.423, 19.119], [8.516, 9.976, 18.466], [3.103, 1.937, 22.651], [3.106, 7.188, 22.66], [5.812, 5.962, 14.889], [6.602, 5.817, 21.186], [1.34, 6.991, 17.932], [1.294, 1.542, 18.228], [2.671, 3.2, 18.264], [4.849, 4.704, 20.896], [6.598, 7.189, 22.654], [6.601, 1.937, 22.649], [3.627, 0.372, 16.5], [10.174, 0.61, 19.1], [4.848, 7.229, 20.7], [5.06, 1.804, 18.004], [4.849, 1.978, 20.695], [10.098, 1.936, 22.654], [1.351, 9.954, 20.894], [3.101, 0.568, 21.18], [1.348, 7.231, 20.705], [2.294, 9.724, 14.59], [8.442, 4.366, 18.586], [8.353, 8.481, 22.286], [4.186, 5.382, 15.764], [3.1, 9.63, 22.707], [1.348, 1.981, 20.697], [4.85, 3.229, 22.281], [10.103, 9.628, 22.71], [10.099, 7.186, 22.663], [1.576, 8.796, 18.832], [10.101, 5.819, 21.189], [1.345, 4.861, 18.336], [1.35, 3.231, 22.283], [6.603, 0.566, 21.179], [3.1, 5.819, 21.188], [9.436, 2.108, 16.185], [8.653, 0.513, 16.842], [3.322, 5.55, 19.021], [4.957, 6.573, 17.289], [6.551, 7.529, 16.366], [4.725, 10.187, 18.234], [4.729, 3.565, 18.925], [6.601, 4.377, 22.709], [6.188, 2.227, 15.244], [8.077, 5.916, 17.337], [3.59, 8.425, 18.666], [8.717, 2.093, 14.425], [10.101, 4.376, 22.711], [4.372, 2.125, 16.044], [3.099, 4.377, 22.711], [6.617, 3.278, 16.307], [10.03, 7.335, 12.955], [6.819, 0.218, 13.616], [1.364, 9.976, 17.27], [7.3, 1.465, 14.307], [2.592, 6.44, 15.364], [6.244, 6.744, 13.642], [10.4, 7.236, 15.524], [10.371, 3.249, 18.354], [1.412, 3.244, 13.964], [1.628, 1.164, 12.995], [2.31, 10.128, 16.001], [3.376, 3.594, 15.142], [4.037, 6.94, 18.495], [2.068, 1.885, 11.72], [0.931, 1.902, 16.262]]}, "structure_after_r2SCAN": {"cell_angstrom": [10.5, 10.5, 28.0], "elements": "O Si O O O O Si O O O Si O O Si O O Si Si Si O O Si O O O Si Si O Si O O O Si O O Si Si O O Si O Si O Si O O O O Si Si O O Si O O Si O O Si O O O O O O O Si O O O Si O O O Hf O O O O O Hf O O Hf O O Hf O O O Hf O O O Hf O O O Hf O Hf O O O O O O O O O O O Hf O O Hf Hf Hf O O Hf O O Hf Hf Hf Hf Hf Hf Hf O O O Hf Hf Hf O O O O O O Hf O Be Ca O O Be O Be O O Ca O Be O Be Be O", "tags": "0100100010110011011101001011001101001001100010000001001000010111011011111122122211121122122121122121112221121222221121222221212221111111211112121111111111111111", "positions_angstrom": [[7.891, 5.193, 6.428], [9.314, 1.761, 10.391], [6.822, 0.282, 8.158], [1.609, 0.13, 8.108], [1.734, 1.395, 10.368], [0.536, 1.276, 5.986], [8.693, 3.921, 7.092], [8.406, 7.182, 8.129], [2.965, 9.644, 11.907], [0.491, 7.145, 8.021], [8.999, 4.556, 10.203], [7.787, 1.932, 9.941], [2.058, 3.404, 5.478], [9.74, 7.282, 9.068], [9.75, 6.043, 10.24], [7.261, 9.207, 9.987], [4.563, 2.6, 8.366], [1.723, 9.897, 12.986], [0.729, 5.953, 15.097], [7.538, 4.647, 10.826], [5.439, 8.671, 7.861], [8.61, 9.439, 10.865], [3.94, 5.146, 5.339], [1.858, 6.798, 5.748], [3.04, 5.21, 10.017], [4.308, 0.776, 6.038], [6.1, 5.356, 11.011], [0.495, 9.012, 12.52], [6.03, 9.64, 9.011], [7.02, 7.79, 5.955], [5.386, 8.845, 12.191], [2.562, 3.292, 11.958], [7.302, 1.797, 8.424], [9.725, 8.565, 10.045], [4.41, 7.724, 5.593], [0.564, 7.515, 6.425], [6.713, 9.175, 13.066], [9.622, 7.086, 5.797], [4.414, 2.258, 5.289], [3.57, 3.908, 10.864], [9.217, 0.396, 11.259], [1.221, 1.483, 8.91], [6.127, 2.892, 8.464], [3.434, 6.524, 6.075], [4.974, 4.325, 11.586], [3.928, 3.719, 7.412], [5.436, 10.142, 5.68], [4.317, 1.161, 7.629], [8.194, 6.815, 6.549], [3.628, 3.622, 5.823], [8.135, 2.38, 7.14], [0.41, 5.319, 13.665], [0.884, 2.815, 6.407], [3.536, 6.479, 7.685], [10.083, 1.462, 9.016], [1.424, 10.497, 6.486], [8.848, 4.271, 8.653], [2.868, 0.084, 5.75], [5.616, 8.594, 6.244], [9.746, 3.27, 10.953], [0.703, 9.109, 6.168], [6.689, 8.008, 14.258], [0.413, 4.83, 16.295], [4.818, 10.069, 9.984], [10.112, 3.799, 6.319], [3.925, 2.711, 9.822], [3.942, 6.379, 9.29], [1.507, 2.741, 7.923], [5.508, 5.934, 9.584], [6.404, 6.426, 12.142], [4.184, 9.046, 11.096], [3.758, 7.726, 10.21], [8.133, 8.761, 12.284], [6.36, 10.379, 18.945], [9.822, 0.46, 21.038], [8.074, 9.844, 20.752], [9.74, 5.581, 18.913], [6.322, 9.522, 22.563], [8.073, 7.12, 20.56], [8.069, 1.87, 20.552], [9.484, 7.074, 17.296], [5.378, 9.02, 16.737], [7.672, 3.311, 16.806], [4.571, 8.374, 22.141], [7.952, 8.408, 16.972], [4.978, 3.849, 16.754], [1.07, 8.376, 22.144], [1.07, 4.597, 20.754], [9.733, 8.484, 18.719], [4.571, 9.845, 20.749], [8.07, 3.121, 22.138], [6.245, 4.392, 19.064], [8.072, 4.595, 20.752], [2.6, 0.299, 18.982], [8.254, 9.928, 18.294], [2.822, 1.829, 22.508], [2.826, 7.08, 22.516], [5.558, 5.906, 14.713], [6.321, 5.709, 21.043], [1.064, 6.899, 17.796], [1.04, 1.448, 18.075], [2.382, 3.112, 18.187], [4.569, 4.597, 20.753], [6.318, 7.081, 22.511], [6.32, 1.829, 22.506], [3.369, 0.284, 16.37], [9.943, 0.503, 18.966], [4.567, 7.121, 20.556], [4.771, 1.716, 17.854], [4.569, 1.87, 20.552], [9.818, 1.828, 22.511], [1.07, 9.846, 20.751], [2.821, 0.46, 21.037], [1.068, 7.123, 20.562], [2.139, 9.514, 14.485], [8.144, 4.328, 18.432], [8.072, 8.373, 22.142], [3.945, 5.298, 15.589], [2.82, 9.522, 22.564], [1.068, 1.873, 20.554], [4.57, 3.121, 22.138], [9.823, 9.52, 22.567], [9.818, 7.078, 22.52], [1.302, 8.734, 18.695], [9.82, 5.711, 21.046], [1.059, 4.788, 18.193], [1.069, 3.124, 22.14], [6.323, 0.458, 21.036], [2.82, 5.712, 21.045], [9.216, 2.152, 16.092], [8.386, 0.574, 16.751], [3.039, 5.469, 18.868], [4.672, 6.472, 17.123], [6.318, 7.432, 16.248], [4.462, 10.089, 18.094], [4.442, 3.475, 18.772], [6.32, 4.27, 22.566], [5.958, 2.179, 15.084], [7.764, 5.922, 17.233], [3.311, 8.324, 18.515], [8.536, 2.152, 14.317], [9.82, 4.269, 22.568], [4.134, 2.025, 15.877], [2.819, 4.27, 22.568], [6.34, 3.259, 16.127], [9.967, 7.217, 12.67], [6.757, 0.153, 13.586], [1.104, 9.869, 17.106], [7.145, 1.458, 14.214], [2.314, 6.306, 15.246], [6.132, 6.697, 13.543], [10.145, 7.146, 15.377], [10.058, 3.156, 18.176], [1.158, 3.128, 13.831], [1.608, 1.064, 12.958], [2.084, 9.993, 15.869], [3.108, 3.494, 15.033], [3.728, 6.843, 18.298], [2.111, 1.809, 11.714], [0.706, 1.841, 16.127]]}, "run_times": ["melt and quench of 2 cells with the learned potential PET-MAD, 64 runs (160 atoms): 3,147 to 11,234 s each on 4 vCPUs (AMD EPYC, Intel Xeon).", "r²SCAN relaxation, 128 runs (160 atoms): 100 to 1,109 s each on 16 vCPUs (AMD EPYC, Intel Xeon).", "HSE06 single point, 4 runs (160 atoms): 388 to 697 s each on 16 vCPUs (AMD EPYC, Intel Xeon)."]}